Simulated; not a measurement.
{"formula": "Si3N4", "space_group": "P31c", "property": "point defect", "of": {"defect": "Be on Si's site", "site": ["Si", "6c", 0.0863, 0.8329, 0.2921]}, "method": {"name": "DD-RSH-CAM supercell at one k-point, with the atoms relaxed from where r²SCAN left them after a search in PBEsol, and corrected for its size, with r²SCAN's changes of energy in a larger supercell of 168 atoms", "program": "VASP 6.6.1, with our DFT code for the band gap and the permittivities, and pydefect 0.10.1 for the correction", "known_error": "This sort of defect wasn't checked systematically, but donors' levels deeper than 0.1 eV were 0.4 eV from measured ones on average, and anion vacancies' 0.2 eV; those tests had no larger supercell and no relaxation in the hybrid. This method failed a later check on impurities of many sorts, though it would have passed without the cases in Ge. It missed 6 of 24 measured levels, and we allowed at most a fifth. With each missed one put at a band edge, it was off by 19% of the gap on average, and a guess of mid-gap by 28%. That leaves out 82 more, which it hadn't settled or hadn't been run for. Of the 17 in hosts other than Ge it missed 3, and was off by 14%, against that guess's 25%."}, "notes": ["Each charge's spin was chosen at a k-point that splits degenerate levels, and in PBEsol unless another came close there, so a higher one may be the true one. Only the nearest neighbours are listed, so longer bonds may be left out. An element's sites are numbered in the order in which the structure lists them.", "The remaining notes are on the crystal's structure and ground state.", "The gap in r²SCAN is typically 20 to 30% too narrow, by our tests."], "caution": "Some of these results are doubtful; see the notes after them.", "values": {"host_band_gap_eV": 7.29, "stable_charges": [0, -1, -2], "further_charges_may_be_stable": true, "transition_levels": [{"charges": "0/-1", "above_valence_band_eV": 1.59, "below_conduction_band_eV": 5.7}, {"charges": "-1/-2", "above_valence_band_eV": 2.44, "below_conduction_band_eV": 4.86}], "capture_of_a_carrier": {"charge_before": -1, "captures": "electron", "zero_phonon_line_eV": 4.86, "relaxation_energy_eV": 1.03, "mean_phonon_energy_meV": 94, "huang_rhys_factor": 10.9, "classical_barrier_to_nonradiative_capture_eV": 3.55, "emission_peak_if_radiative_eV": 3.82, "emission_width_at_300_K_eV": 0.75}}, "structure": {"cell": {"a": 7.752, "c": 5.62}, "sites": [["Si", "6c", 0.082, 0.5125, 0], ["Si", "6c", 0.0863, 0.8329, 0.2921], ["N", "2a", 0, 0, 0.2927], ["N", "2b", "1/3", "2/3", 0.9444], ["N", "6c", 0.0034, 0.6852, 0.0386], ["N", "6c", 0.0455, 0.3902, 0.2727]], "relaxed_in": "r²SCAN", "starting_structure": "a calculated one from the Materials Project"}, "ground_state": {"method": "r²SCAN", "program": "our DFT code", "energy_above_hull_meV_per_atom": 0, "magnetic_order": "none"}, "notes_on_the_results": {"notes": ["Charges from 0 to −2 were calculated, in a supercell of 84 atoms whose images lie 9.6 Å apart. There, at one mean-value k-point, away from Γ, VASP relaxed 35 defect structures with PBEsol, and then, with r²SCAN, the best at each charge that the defect held. A relaxation stops, often at its first step in the second functional, once it is predicted to gain under 4 meV more in the first or 8 meV in the second, and that gain is counted. One that runs out of steps may have up to 50 meV left. The size correction (after Kumagai and Oba) uses a static permittivity of 7.6 to 7.8 by axis. Each of two sites of Si had its own search through the charges. The numbers here are for the site Si2, on which the defect costs least in r²SCAN, to within 0.05 eV, at a charge of 0.", "VASP then relaxed the perfect cell and three of the defect's structures in DD-RSH-CAM, on the same lattice. The perfect cell's atoms moved by up to 0.02 Å, which gained 0.03 eV, and the defect's structures were given the same moves beforehand. The valence-band top is the perfect cell's highest level, moved by r²SCAN's step from its k-point to the true top. The gap of 7.29 eV is DD-RSH-CAM's by our DFT code on r²SCAN's structure, plus the 0.02 eV by which relaxing widened it at the cell's k-point. DD-RSH-CAM's share of exact exchange falls from 100% at short range to 25% at long range, which is the inverse of the crystal's electronic permittivity, and is half way between at 0.3 Å.", "With r²SCAN, VASP also relaxed the states that are stable or nearly so in a larger supercell, of 168 atoms whose images lie 13.4 Å apart, and corrected them likewise. That changed their energies by +0.02 eV at 0, +0.01 eV at −1 and 0.00 eV at −2. DD-RSH-CAM wasn't run in that cell, and its energies at those charges are given the same changes.", "As the Fermi level rises through the gap, the defect's charge goes from 0 to −1, then −2. (0/−1) lies 1.59 eV above the valence-band top and 5.70 eV below the conduction-band bottom. (−1/−2) lies 2.44 eV above the valence-band top and 4.86 eV below the conduction-band bottom. No positive state was found to be stable in the gap.", "Counting from the valence-band top, the study from r²SCAN's energies, in HSE06's gap of 6.1 eV, has (0/−1) at 0.98 eV; (−1/−2) at 1.85 eV. That puts (0/−1) 5.15 eV and (−1/−2) 4.28 eV below HSE06's conduction-band bottom.", "At a charge of −2, it has 4 N at 1.73 to 1.76 Å, where Si had 4 N at 1.73 Å. At a charge of −1, with one unpaired electron and 69% of the atoms' spin on one N, it has 4 N at 1.70 to 1.82 Å, where Si had 4 N at 1.73 Å. At a charge of 0, with two unpaired electrons and 72% of the atoms' spin on two N, it has 4 N at 1.68 to 1.82 Å, where Si had 4 N at 1.73 Å.", "The defect's own relaxation in DD-RSH-CAM gained 0.30 eV at 0, 0.08 eV at −1 and 0.01 eV at −2.", "At a charge of −1 the defect can capture an electron from the conduction-band bottom, which frees 4.86 eV. The atoms then move, by 1.2 amu^½ Å in mass-weighted distance, and give 1.03 eV to phonons, so the emission peaks at 3.82 eV. Of that relaxation, 0.25 eV is the correction for the cell's size, mostly for the ions' polarisation beyond it. The motion and its forces are only those within the cell. By the forces that set off that motion, the phonons' mean energy is 94 meV, and so the Huang–Rhys factor is 11. That makes the band 0.73 eV wide at half its height in the cold, and 0.75 eV at 300 K. The two states' parabolas cross 3.5 eV up, which is the classical barrier to capture without light. Any error in DD-RSH-CAM's gap passes into these energies. Stiff modes rule the phonons' mean energy, so the Huang–Rhys factor is a lower bound. This hybrid's light wasn't checked against measurement.", "No run was made at a positive charge, since the search stops where PBEsol shows no level of the defect's own for more holes, so such a state isn't ruled out.", "The levels on the other site are only for information, and are from r²SCAN's energies in the first supercell, counted from HSE06's valence-band top. On Si1 it costs 0.29 eV more in mid-gap, and has (0/−1) at 0.26 eV; (−1/−2) at 1.78 eV.", "Another form of this crystal is 3 meV per atom lower, so this one may be unstable to a distortion that this supercell can't hold.", "The functionals r²SCAN, HSE06 and DD-RSH-CAM agree that this defect can turn negative (an acceptor level), and that it is stable at a charge of 0, −1 and −2. A level counts here however deep it is, and needn't dope the crystal. Further charges may be stable in each. Of the levels that can be compared, (0/−1) differs most: r²SCAN, HSE06 and DD-RSH-CAM put it 16%, 13% and 22% of the way up their gaps, and differ by 9% of the gap. These results aren't independent: each hybrid starts from r²SCAN's structures and spins and tries no other charge, and r²SCAN takes HSE06's band edges.", "Across a series of dopants on Si's site in this crystal, r²SCAN, HSE06 and DD-RSH-CAM mostly agree on the trend of the levels that all three give as values. Among 11 dopants, 38 pairs of those levels have the same charges and lie at least 5% of the gap apart in some functional, and all three put 37 of these pairs in the same order. That leaves out any level that one of them doesn't settle, on which they may agree less. On whether a dopant can turn positive, negative, both or neither anywhere in the gap, they agree for 6 of the 7 whose stable charges all three give."]}, "run_times": {"this_property": ["Our DFT code, r²SCAN DFPT permittivity and Born charges with their ground state (28 atoms, 36 k-points, further k-points of its own for the field's response): 18 s on 16 vCPUs (AMD EPYC).", "Our DFT code, RPA@r²SCAN dielectric matrix at one q-point with its ground state (28 atoms, 2 k-points, 1,220 empty bands, 150 eV screening cutoff): 26 s on 16 vCPUs (AMD EPYC).", "Our DFT code, DD-RSH-CAM single point (28 atoms, 24 k-points): 44 s on 16 vCPUs (AMD EPYC).", "Our DFT code, DD-RSH-CAM's screened stand-in single point with band energies (28 atoms, 24 k-points, bands at 1 k-point): 56 s on 16 vCPUs (AMD EPYC).", "Our DFT code, r²SCAN single point (28 atoms, 36 k-points): 8 s on 4 vCPUs (AMD EPYC).", "Our DFT code, HSE06 single point with band energies (28 atoms, 24 k-points, bands at 1 k-point): 51 s on 16 vCPUs (AMD EPYC).", "Our DFT code, r²SCAN single point with band energies (28 atoms, 80 k-points, bands at 4 k-points): 10 s on 4 vCPUs (AMD EPYC).", "Our DFT code, r²SCAN DFPT Γ-point phonons, permittivity and Born charges with their ground state (28 atoms, 36 k-points, further k-points of its own for the field's response): 52 s on 16 vCPUs (AMD EPYC).", "pydefect, finite-size charge corrections, 20 runs: 2 to 3 s each on 4 vCPUs (AMD EPYC), summing to 52 s.", "Its runs, timed or not, include those on the perfect crystal, and the semilocal search for the defect's structures."]}}